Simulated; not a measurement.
{"formula": "Mg2Pd8As", "space_group": "P4/mmm", "property": "electric field gradients and quadrupole couplings", "method": {"name": "r²SCAN", "program": "dft", "known_error": "In our tests on 74 crystals, 83 quadrupole couplings of various elements lay typically 10% from the measured ones, and within 25% four times in five, though small ones can be far off."}, "notes": ["The gradients are for atoms at rest. Vzz is the tensor's principal value of largest size. A coupling is the size of eQVzz/h, for the isotope's tabulated quadrupole moment Q (Stone, IAEA, INDC(NDS)-0833, 2021). A site's number counts its element's sites in the structure's order."], "caution": "Some of these results are doubtful; see the notes after them.", "values": {"sites": {"Mg": {"Vzz_1e21_V_per_m2": -0.02}, "Pd1": {"Vzz_1e21_V_per_m2": null}, "Pd2": {"Vzz_1e21_V_per_m2": null}, "Pd3": {"Vzz_1e21_V_per_m2": null}, "As": {"Vzz_1e21_V_per_m2": 1.54, "asymmetry": 0.0, "Vzz_axis": "along c", "isotope": "75As", "quadrupole_coupling_size_MHz": 11.6, "highest_NQR_line_MHz": 5.78}}}, "structure": {"cell": {"a": 3.963, "c": 10.902}, "sites": [["Mg", "2g", 0, 0, 0.3193], ["Pd", "2e", 0, 0.5, 0.5], ["Pd", "2h", 0.5, 0.5, 0.3205], ["Pd", "4i", 0, 0.5, 0.1373], ["As", "1c", 0.5, 0.5, 0]], "relaxed_in": "r²SCAN", "starting_structure": "a calculated one, made by putting other elements into a structure from the Materials Project or the Crystallography Open Database and relaxing it with the learned potential PET-OMat"}, "ground_state": {"method": "r²SCAN", "program": "dft", "energy_above_hull_meV_per_atom": 8, "magnetic_order": "none"}, "notes_on_the_results": {"notes": ["In 10²¹ V/m², Vzz comes out as −4.27 (asymmetry 0.81) at Pd1, −5.41 (asymmetry 0.00) at Pd2 and +2.3 (asymmetry 0.26) at Pd3. That isn't given as a value, since it's what is left of large parts that cancel, on which our codes have disagreed.", "At As, a coarser mesh of k-points changes the gradient by 7%.", "By Löwdin's projections, As's p orbital along the axis of Vzz holds 1.16 electrons, and the two across it 1.17 each on average. These counts move charge from anions to cations, so they compare only between sites with like neighbours, and to about 0.03 electron. In our tests an imbalance of under 0.2 electron followed the gradient poorly.", "At Mg, a coarser mesh of k-points may change the gradient by up to a quarter, or by 0.04 × 10²¹ V/m² where it is small.", "At Mg the asymmetry comes out as 0.00, and 25Mg's coupling and highest NQR line as 0.092 and 0.028 MHz. Only Vzz is given as a value, and it shows only that the gradient is near zero, since in a metal so small a one may be mostly the k-mesh's noise.", "Where the asymmetry is near 1, Vzz's sign and axis say little."]}, "run_times": {"this_property": ["r²SCAN single point with electric field gradients (11 atoms, 1,024 k-points): 13 s on 16 vCPUs (AMD EPYC).", "r²SCAN single point with electric field gradients (11 atoms, 486 k-points): 23 s on 4 vCPUs (AMD EPYC).", "r²SCAN single point (11 atoms, 486 k-points): 33 s on 4 vCPUs (AMD EPYC).", "Together these used 7.2 vCPU-minutes."]}}